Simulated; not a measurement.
{"formula": "KCoInCl6", "space_group": "C2", "property": "band gap", "method": {"name": "HSE06, without phonons or spin–orbit coupling", "program": "dft", "known_error": "In our tests on 44 magnetic insulators of 3d metals, HSE06 missed the measured gap, mostly an edge of absorption, by 0.7 eV on average, and was usually too wide."}, "notes": ["Whether the gap is direct is judged in the zone of the magnetic cell, which is twice as large as the crystal's primitive cell and folds its bands.", "Excitations within a partly filled d shell can absorb light far below this gap.", "HSE06 with spin–orbit coupling isn't set up here for magnets.", "Spin–orbit coupling, which is left out, may change this gap.", "The remaining notes are on the crystal's structure and ground state.", "The crystal's structure is within 0.1 Å of space group P312.", "r²SCAN+U+rVV10 can choose the wrong magnetic order, or give one to a crystal that really has none.", "With a U, an order of the d orbitals can distort a crystal far more than it really does."], "caution": "The crystal's structure or ground state is in some doubt; see the notes after the results.", "values": {"band_gap_eV": 4.44, "gap_type": "indirect", "least_direct_gap_eV": 4.5, "band_gap_with_spin_orbit_eV": null, "sizes_of_the_largest_moments_within_atomic_spheres_μB": {"Co": 2.69}}, "structure": {"cell": {"a": 6.421, "b": 11.179, "c": 6.752, "beta": 90.18}, "sites": [["K", "2a", 0, 0, 0], ["Co", "2b", 0, 0.6667, 0.5], ["In", "2b", 0, 0.3337, 0.5], ["Cl", "4c", 0.1261, 0.5042, 0.7137], ["Cl", "4c", 0.177, 0.8138, 0.7103], ["Cl", "4c", 0.19, 0.1822, 0.711]], "relaxed_in": "r²SCAN+U+rVV10 (U = 2.3 eV on Co)", "starting_structure": "a calculated one from the Alexandria database"}, "ground_state": {"method": "r²SCAN+U+rVV10", "program": "dft", "energy_above_hull_meV_per_atom": 8, "band_gap_eV": 3.41, "magnetic_order": "antiferromagnetic", "kind_of_order_is_decided_in_this_method": false}, "notes_on_the_results": {"notes": ["The remaining notes are on the crystal's structure and ground state.", "The crystal's relaxation began in space group P312 with 9 atoms in the primitive cell, and didn't keep that symmetry.", "The magnetic order is undecided, since the lowest states are too close to rank with confidence.", "The gap depends on the order: in r²SCAN+U+rVV10 and on the same k-points, another state, with a net moment of 3.0 μB per formula unit, has a gap that is 0.07 eV narrower."]}, "run_times": {"this_property": ["HSE06 single point with band energies (18 atoms, 12 k-points, bands at 7 k-points, spin-polarised): 2.6 min on 16 vCPUs (Intel Xeon)."]}}